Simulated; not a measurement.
{"material": "P6₃/mmc AuSn(10-11) on P-3m1 TiSe₂(0001)", "family": "joints between two conductors", "design": {"substrate": "TiSe2", "film": "AuSn", "fit": 1}, "method": "One abrupt interface between two stoichiometric slabs in vacuum, at 0 K, with the film strained to the substrate. Indices are on the axes of each space group's standard setting. Each crystal was relaxed beforehand in r²SCAN+rVV10 in VASP. The learned potential PET-MAD ranked its faces and endings, and with D3 chose the arrangement, and but for magnetic metals and some other magnets set the film's thinning and inner displacements and each slab's far face, which DFT holds as they are. r²SCAN+rVV10 in our DFT code (PAW, 480 eV, dipole correction) relaxed up to 6 Å on each side of the interface, and the same atoms of each slab alone, for up to three pairs of endings. The values are those of the pair with the highest work of separation less the cost of its two cuts, which is the potential's less what the bare slabs gain in DFT.", "check_against_measurements": {"summary": "The works were compared with published values for 30 pairs. The 6 pairs of solid elements, whose values rest on estimated surface energies, were 0.27 J/m² off (root mean square), but the 24 of a metal on a carbide, nitride or boride, mostly measured as liquid drops and then raised by 28% (the median by which the solid metals' calculated surface energies exceed their liquids' measured surface tensions), were 1.3 J/m² too high on average, and their differences hardly beat predicting none (1.15 against 1.26 J/m²). The work functions of 41 faces, nearly all of elements, were 0.31 eV off, and 0.11 eV too low on average. Works between other compounds, and the distance, are unchecked. About a fifth of the library was added after this comparison: most of its magnets, ordered alloys and semimetals, every crystal of over 24 atoms, and those with Pr, Nd or a noble gas.", "properties": {"work of separation": {"bar": "missed, with an error in a change of 1.18 J/m², against a bar of 0.45 and 1.44 for predicting no change", "least_change_taken_as_resolved": "1.45 J/m²"}, "contact potential": {"bar": "missed, with an error in a change of 0.41 eV, against a bar of 0.30 and 0.82 for predicting no change", "least_change_taken_as_resolved": "0.45 eV"}}}, "warnings": ["Nothing tests how far the two crystals would react in time, or whether this interface could be grown. Other faces, endings or oxygen contents can give very different values."], "caution": "Some of these results are doubtful; see the notes after them.", "substrate": {"formula": "TiSe2", "space_group": "P-3m1", "lattice_lengths_A": [3.546, 3.546, 6.074], "face": "(0001)", "cells_in_the_ending": 1, "outer_planes_before_relaxing": "Se, Ti at 1.5 Å", "on_the_relaxed_bare_face": "each element's outermost atom lies at a depth of 0.0 Å for Se and 1.5 Å for Ti", "bare_work_function_eV": 5.51}, "film": {"formula": "AuSn", "space_group": "P6_3/mmc", "lattice_lengths_A": [4.334, 4.334, 5.586], "face": "(10-11)", "cells_in_the_ending": 1, "outer_planes_before_relaxing": "Au, AuSn at 1.4 Å, Sn at 1.8 Å", "on_the_relaxed_bare_face": "each element's outermost atom lies at a depth of 0.0 Å for Au and 0.6 Å for Sn", "note": "The lattice lengths are the unstrained crystal's, and the bare levels the strained film's.", "bare_work_function_eV": 4.64}, "fit": "3 cells of AuSn(10-11) on 8 of TiSe₂(0001), with [11-2-3] along [11-20], in 87.1 Å² and 96 atoms; the film is strained by +1.7% and −2.1% in the plane and +0.5% along its normal", "values": {"work_of_separation_J_per_m2": 0.69, "shortest_distance_across_A": 2.62, "contact_potential_eV": -0.86}, "standard_errors": {}, "definitions": {"work_of_separation_J_per_m2": "The energy to part the interface into two relaxed slabs, with the film still strained.", "shortest_distance_across_A": "The shortest distance between an atom of the substrate and one of the film.", "contact_potential_eV": "The film's work function less the substrate's, on the bare faces that join."}, "search": ["the learned potential PET-MAD, with D3's dispersion, relaxed 32 placings of 2 pairs of endings, and has a work of separation of 0.79 J/m² for this one", "TiSe₂ ends, before relaxing and in one cell of its face, in Se, Ti at 1.5 Å", "AuSn ends, before relaxing and in one cell of its face, in Au, AuSn at 1.4 Å, Sn at 1.8 Å"], "other_endings": ["in the same DFT with AuSn ending in AuSn, Sn at 0.5 Å, Au at 1.8 Å, which ranks 0.02 J/m² behind: contact potential −1.10 eV and work of separation 0.66 J/m², with a bare work function of 4.41 eV for AuSn and Au–Se nearest across (its joined cell's furthest atom, of Sn, moved 0.59 Å)"], "bonding": "shortest distance across 2.62 Å (Au–Se, the film's atom first); contacts within 1.17 times their covalent radii and 0.7 Å of both atoms' shortest: Au–Se 3.4 per nm² at 2.62–2.79 Å, Sn–Se 1.1 per nm² at 3.01 Å", "structure": {"cell_A": [[-7.092, 0.0, 0.0], [3.546, -12.284, 0.0], [0.0, 0.0, 35.84]], "symbols": "Se Ti Se Se Ti Se Se Ti Se Se Ti Se Se Ti Se Se Ti Se Se Ti Se Se Ti Se Se Ti Se Se Ti Se Se Ti Se Se Ti Se Se Ti Se Se Ti Se Se Ti Se Se Ti Se Sn Au Sn Au Sn Au Sn Au Sn Au Sn Au Sn Au Sn Au Sn Au Sn Au Sn Au Sn Au Sn Au Sn Au Sn Au Sn Au Sn Au Sn Au Sn Au Sn Au Sn Au Sn Au Sn Au Sn Au", "substrate_atoms": 48, "positions_from_the_learned_potential_A": [[-0.0, -8.19, 6.87], [-1.78, -9.22, 8.39], [-1.78, -7.16, 9.91], [-0.01, -8.2, 12.85], [-1.78, -9.22, 14.38], [-1.77, -7.15, 15.91], [-1.78, -5.12, 6.87], [-3.55, -6.15, 8.39], [-3.55, -4.09, 9.91], [-1.76, -5.11, 12.84], [-3.51, -6.14, 14.34], [-3.51, -4.07, 15.86], [-3.55, -2.05, 6.87], [-5.33, -3.08, 8.39], [-5.32, -1.02, 9.91], [-3.52, -2.01, 12.83], [-5.29, -3.06, 14.29], [-5.31, -1.05, 15.89], [-3.55, -8.19, 6.87], [1.76, -9.22, 8.39], [1.77, -7.16, 9.91], [-3.54, -8.2, 12.86], [1.76, -9.24, 14.35], [1.78, -7.14, 15.87], [-5.32, -5.12, 6.87], [-0.01, -6.15, 8.39], [-0.0, -4.09, 9.91], [-5.31, -5.13, 12.84], [0.0, -6.16, 14.33], [0.03, -4.08, 15.83], [-0.0, -2.05, 6.87], [-1.78, -3.08, 8.39], [-1.78, -1.02, 9.91], [0.01, -2.03, 12.82], [-1.78, -3.05, 14.32], [-1.79, -1.03, 15.89], [1.77, -11.26, 6.87], [-3.55, -0.01, 8.39], [-0.0, -10.23, 9.91], [1.77, -11.26, 12.84], [-0.01, -12.24, 14.37], [-0.01, -10.23, 15.93], [-1.78, -11.26, 6.87], [-0.01, -0.01, 8.39], [-3.55, -10.23, 9.91], [-1.78, -11.25, 12.85], [-7.08, -0.01, 14.34], [-3.56, -10.22, 15.92], [-1.17, -2.58, 28.97], [-3.59, -1.07, 28.65], [-4.6, -3.59, 28.55], [-1.05, -0.32, 27.22], [-3.41, -1.13, 25.86], [-4.62, -3.71, 25.65], [0.07, -2.2, 25.41], [-2.33, -3.03, 24.06], [-4.75, -3.85, 22.77], [-0.06, -2.33, 22.55], [-2.47, -0.84, 22.23], [-4.87, -1.63, 20.97], [-0.26, -2.38, 19.75], [-2.61, -0.94, 19.32], [-3.71, -3.49, 18.91], [-0.14, -0.19, 17.98], [0.02, -6.67, 28.97], [-2.41, -5.17, 28.65], [-3.42, -7.69, 28.55], [0.13, -4.41, 27.22], [-2.23, -5.22, 25.86], [-3.43, -7.8, 25.65], [1.25, -6.3, 25.41], [-1.15, -7.12, 24.06], [-3.56, -7.96, 22.77], [1.14, -6.44, 22.54], [-1.28, -4.93, 22.27], [-3.69, -5.78, 20.95], [0.92, -6.58, 19.76], [-1.48, -5.02, 19.46], [-2.42, -7.56, 18.86], [0.92, -4.31, 18.27], [1.2, -10.77, 28.97], [-1.23, -9.26, 28.65], [-2.24, -11.78, 28.55], [1.31, -8.51, 27.22], [-1.05, -9.32, 25.86], [-2.25, -11.89, 25.65], [2.43, -10.39, 25.41], [0.03, -11.22, 24.06], [-2.4, -12.04, 22.8], [2.29, -10.53, 22.51], [-0.1, -9.02, 22.24], [-2.47, -9.86, 20.96], [2.16, -10.67, 19.71], [-0.23, -9.15, 19.34], [-1.37, -11.71, 19.1], [2.22, -8.44, 18.17]], "relaxed_positions_A": [[-0.0, -8.19, 6.87], [-1.78, -9.22, 8.39], [-1.78, -7.16, 9.91], [-0.0, -8.21, 12.91], [-1.77, -9.24, 14.44], [-1.76, -7.16, 15.94], [-1.78, -5.12, 6.87], [-3.55, -6.15, 8.39], [-3.55, -4.09, 9.91], [-1.75, -5.13, 12.88], [-3.52, -6.16, 14.37], [-3.52, -4.08, 15.88], [-3.55, -2.05, 6.87], [-5.33, -3.08, 8.39], [-5.32, -1.02, 9.91], [-3.51, -2.02, 12.86], [-5.28, -3.05, 14.31], [-5.31, -1.06, 15.91], [-3.55, -8.19, 6.87], [1.76, -9.22, 8.39], [1.77, -7.16, 9.91], [-3.53, -8.21, 12.91], [1.77, -9.23, 14.39], [1.8, -7.15, 15.92], [-5.32, -5.12, 6.87], [-0.01, -6.15, 8.39], [-0.0, -4.09, 9.91], [-5.3, -5.14, 12.87], [0.01, -6.15, 14.36], [0.05, -4.08, 15.86], [-0.0, -2.05, 6.87], [-1.78, -3.08, 8.39], [-1.78, -1.02, 9.91], [0.02, -2.04, 12.85], [-1.76, -3.06, 14.36], [-1.78, -1.04, 15.91], [1.77, -11.26, 6.87], [-3.55, -0.01, 8.39], [-0.0, -10.23, 9.91], [1.78, -11.26, 12.89], [-0.0, -12.25, 14.4], [0.01, -10.25, 15.97], [-1.78, -11.26, 6.87], [-0.01, -0.01, 8.39], [-3.55, -10.23, 9.91], [-1.76, -11.25, 12.89], [-7.08, -0.0, 14.37], [-3.54, -10.25, 15.97], [-1.13, -2.61, 29.02], [-3.55, -1.1, 28.7], [-4.56, -3.62, 28.59], [-1.01, -0.34, 27.26], [-3.37, -1.15, 25.9], [-4.57, -3.73, 25.69], [0.11, -2.23, 25.45], [-2.29, -3.05, 24.1], [-4.71, -3.83, 22.77], [-0.04, -2.33, 22.6], [-2.45, -0.86, 22.26], [-4.88, -1.62, 21.0], [-0.3, -2.35, 19.81], [-2.66, -0.92, 19.4], [-3.73, -3.48, 18.87], [-0.22, -0.18, 18.07], [0.06, -6.7, 29.02], [-2.37, -5.19, 28.7], [-3.38, -7.71, 28.59], [0.17, -4.44, 27.26], [-2.19, -5.25, 25.9], [-3.39, -7.83, 25.69], [1.29, -6.33, 25.45], [-1.11, -7.15, 24.1], [-3.53, -7.94, 22.79], [1.15, -6.41, 22.59], [-1.29, -4.96, 22.29], [-3.71, -5.79, 20.94], [0.85, -6.55, 19.82], [-1.53, -5.0, 19.46], [-2.46, -7.56, 18.85], [0.89, -4.28, 18.34], [1.24, -10.8, 29.02], [-1.19, -9.29, 28.7], [-2.2, -11.81, 28.59], [1.35, -8.53, 27.26], [-1.0, -9.34, 25.9], [-2.21, -11.92, 25.69], [2.47, -10.42, 25.45], [0.07, -11.24, 24.1], [-2.38, -12.01, 22.82], [2.31, -10.51, 22.55], [-0.08, -9.04, 22.27], [-2.47, -9.85, 21.0], [2.12, -10.64, 19.76], [-0.27, -9.13, 19.39], [-1.43, -11.7, 19.11], [2.17, -8.39, 18.25]], "largest_force_eV_per_A": 0.02}, "notes_on_the_results": {"warnings": ["TiSe₂ has few states at its Fermi level, which its faces, strain or doping can therefore move, and it's calculated without spin–orbit coupling."]}, "run_times": ["structure search with the learned potential PET-MAD and D3 (96 atoms): 144 s on 16 vCPUs (AMD EPYC).", "r²SCAN+rVV10 relaxation of a slab in our DFT code, 5 runs (48 to 96 atoms): 53 to 343 s each on 16 vCPUs (AMD EPYC).", "r²SCAN+rVV10 single point of a slab in our DFT code, 2 runs (96 atoms): 384 to 460 s each on 60 vCPUs (Intel Xeon).", "r²SCAN+rVV10 single point of a slab in our DFT code, 3 runs (48 atoms): 122 to 339 s each on 16 vCPUs (AMD EPYC, Intel Xeon)."]}